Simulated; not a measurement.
{"material": "amorphous Hf₇₀Si₃₀ oxide", "family": "amorphous high-κ oxides", "design": {"base": "Hf", "second": "Si", "second_percent": 30, "third": null, "third_percent": 0, "fourth": null, "fourth_percent": 0, "nitrogen": 0}, "nominal_atomic_percent": {"Hf": 23.33, "O": 66.67, "Si": 10.0}, "method": "The learned potential PET-MAD-S 1.6 cooled 6 melts of about 100 atoms (starting temperature 4000 to 4400 K) at 88 to 98 K/ps, with its pressure corrected to DFT's, to 45% of their starting temperature, and then to 300 K in a few ps. r²SCAN+rVV10 then relaxed each glass's atoms and volume at 0 K. Springs kept the hot anions from pairing. So fast a quench leaves more disorder than a real glass has, and the composition may really crystallise or unmix. VASP then calculated the cells in r²SCAN+rVV10 at one k-point, without spin. A cell counts as relaxed if no force is over 0.15 eV/Å. A learned potential proposes how the ions follow a strain or a field, and directions in which it slides are pinned. That can leave one cell's modulus a fifth too high. The moduli are Voigt's averages, an upper bound. Neighbours are counted within 1.32 times the cation's usual distance to its three nearest anions, and their means are over the cations. The mean bond length averages each kind of bond's median. The formation energy is from the elements' crystals and molecules, whose runs had their own cutoff and k-meshes, with no correction. The electrons' responses are plain r²SCAN's. The spectrum is of independent electrons on a finer mesh, with the empty bands raised by HSE06's shift. Tauc's line is fitted where α is 30,000 to 200,000 per cm, and no gap is given where it ends well below the cells' lowest transitions. The index is at 633 nm, from ε∞ in a finite field, with that spectrum's dispersion.", "check_against_measurements": {"summary": "Against measurements on dense films and bulk glasses of oxides and oxynitrides, this method's mean error, and its root-mean-square error in a change, were: density 1% low and 5% (45 cases); Young's modulus 18% low and 21% (29 cases); index 1% high and 3% (34 cases); dielectric constant κ 3% low and 37% (76 cases); Tauc gap 13% low and 23% (31 cases, and 1 with no value). Over amorphous materials of all sorts, they were 1% high and 2% for 50 bond lengths, and 1% high and 13% for 53 coordination numbers. No formation energy or thermal conductivity was compared.", "properties": {"density": {"bar": "met", "least_change_taken_as_resolved": "12%"}, "Young's modulus": {"bar": "missed, with an error in a change of 21% (23% among films), against a bar of 11% and 64% for predicting no change", "least_change_taken_as_resolved": "26%"}, "refractive index": {"bar": "missed, with an error in a change of 4.1% among films, against a bar of 3.5% and 19% for predicting no change", "least_change_taken_as_resolved": "7%"}, "dielectric constant κ": {"bar": "missed, with an error in a change of 37% (45% among films), against a bar of 15% and 90% for predicting no change", "least_change_taken_as_resolved": "57%"}, "Tauc gap": {"bar": "missed, with an error in a change of 23%, against a bar of 9% and 39% for predicting no change", "least_change_taken_as_resolved": "26%"}, "mean bond length": {"bar": "missed, with an error in a change of 2.7% among films, against a bar of 2% and 22% for predicting no change", "least_change_taken_as_resolved": "4%"}, "mean coordination number": {"bar": "missed, with an error in a change of 13% (15% among films), against a bar of 10% and 69% for predicting no change", "least_change_taken_as_resolved": "17%"}}}, "density_g_per_cm3": {"mean": 7.177, "standard_error": 0.071, "cells": 6}, "youngs_modulus_gpa": {"mean": 124.731, "standard_error": 5.692, "cells": 6}, "refractive_index": {"mean": 1.915, "standard_error": 0.009, "cells": 4}, "static_dielectric_constant": {"mean": 13.72, "standard_error": 0.283, "cells": 4}, "tauc_gap_ev": {"mean": 5.673, "standard_error": 0.059, "cells": 4}, "mean_coordination": {"mean": 5.62, "standard_error": 0.058, "cells": 6}, "mean_bond_length_angstrom": {"mean": 1.999, "standard_error": 0.005, "cells": 6}, "formation_energy_ev_per_atom": {"mean": -3.475, "standard_error": 0.008, "cells": 6}, "reuss_lower_bound_on_youngs_modulus_gpa": 114.556, "neighbours": {"Hf": {"O": {"number": 6.293, "median_distance_angstrom": 2.101}}, "O": {"Hf": {"number": 2.202, "median_distance_angstrom": 2.101}, "Si": {"number": 0.608, "median_distance_angstrom": 1.63}}, "Si": {"O": {"number": 4.05, "median_distance_angstrom": 1.63}}}, "spectrum": {"note": "Near and below the gap it includes the defect states that so fast a quench leaves.", "photon_energy_ev": [4.7, 5.2, 5.7, 6.2, 6.7, 7.2, 7.7, 8.2, 8.7], "epsilon_2": [0.0, 0.007, 0.035, 0.297, 0.964, 2.09, 3.229, 3.852, 4.034]}, "notes_on_the_results": {"remarks": ["HSE06's highest filled and lowest empty levels at Γ, which may be a defect's, lie 5.53, 5.70, 4.95, 5.67 eV apart in the cells. It puts the six levels on each side of the gap 1.13 eV further apart, on average, than r²SCAN does.", "Tauc's line is fitted to the cells' mean r²SCAN spectrum of independent electrons, raised by that much, where α is 30,000 to 200,000 cm⁻¹. α first reaches 10,000 cm⁻¹ at 5.90 eV and 100,000 cm⁻¹ at 6.60 eV.", "The cells' own indices are 1.892, 1.929, 1.906, 1.931, and those cells' mean density is 7.242 g/cm³."]}, "run_times": ["melt and quench on the learned potential PET-MAD-S 1.6 (with VASP's single points, to correct its pressure), 6 runs (99 to 102 atoms): 3,940 to 8,646 s each on 4 vCPUs (AMD EPYC, Intel Xeon).", "r²SCAN+rVV10 relaxation in VASP, 6 runs (99 to 102 atoms): 384 to 1,105 s each on 16 vCPUs (AMD EPYC).", "r²SCAN response to a field in VASP, 4 runs (99 to 102 atoms): 1,134 to 2,073 s each on 16 vCPUs (AMD EPYC).", "r²SCAN+rVV10 force constants in VASP, 4 runs (99 to 102 atoms): 495 to 768 s each on 16 vCPUs (AMD EPYC, Intel Xeon).", "r²SCAN+rVV10 elastic constants in VASP, 6 runs (99 to 102 atoms): 846 to 1,437 s each on 16 vCPUs (AMD EPYC).", "HSE06 levels in VASP, 4 runs (99 to 102 atoms): 146 to 284 s each on 16 vCPUs (AMD EPYC, Intel Xeon).", "r²SCAN optical spectrum in VASP, 4 runs (99 to 102 atoms): 409 to 1,078 s each on 16 vCPUs (AMD EPYC, Intel Xeon)."]}